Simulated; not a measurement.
{"title": "A matched pair for the selective deposition of Ru: Ru(EtCp)₂, with Hthd as the inhibitor, on Ru(0001) and on Si₃N₄", "precursor": "Ru(EtCp)₂ [bis(ethylcyclopentadienyl)ruthenium]", "inhibitor": "Hthd [2,2,6,6-tetramethyl-3,5-heptanedione (enol)]", "co-reactant": "H₂ [hydrogen]", "series": ["Selective deposition: Ru(EtCp)₂ [bis(ethylcyclopentadienyl)ruthenium], after each inhibitor, on two surfaces. The first is bare Ru(0001), and the second is amorphous Si₃N₄ with 4.3 NH₂ and 4.3 NH per nm²"], "method": "Plane-wave PAW DFT, on periodic slabs. Learned potentials quenched any glass and proposed the poses and paths, and r²SCAN+rVV10 refined the lowest, so it gives the structures, bond lengths and charges. The other functionals' energies are single points on those structures, with hybrids only where the slab has a gap. A lower pose or path may exist, and only a few sorts of first reaction were searched. On a layer those were up to three sorts at what is left of the surface, and one attack on the inhibitor.", "known_errors": "Such calculations failed our test of whether they predict a measured selectivity. A kinetic rule, which we fixed beforehand, turned their energies into a call of growth on one surface, on the other, or with no selectivity. It was right for 22 of 50 published cases (44%), where always saying “no selectivity” is right for 25. Of the 25 selective cases it got 6 and had 3 backwards, and it called 9 of the other 25 selective. Where all the functionals agreed it was right for 19 of 38. On 24 further cases it got 11, as does that same guess. This tests the slabs, the energies and that rule together, and says nothing of any one energy's accuracy. The simpler comparisons of rates that are given here weren't tested themselves, and neither they nor the methods' agreement should be read as a forecast of whether or where a film grows. Each surface is one small, ideal patch, which is taken to stay as it is. A rate is that of the most reactive site that was found, however scarce, so a face with few such sites can seem as reactive as one with many. Steps, grain boundaries, dirt, later reactions, the precursor's decomposition in the gas and the growth of nuclei are left out, so a ratio of first steps' rates isn't a film's selectivity. This method's transition states missed our check against measurements: r²SCAN+rVV10 put 18 of 19, mostly of small molecules on silicon and metals, lower against the gas than experiments do, and was off by 0.38 eV on average (76% of their mean size, or 3.7 decades in a rate at 250 °C), and rev-vdW-DF2 by 0.30 eV (59%). A second check judged r²SCAN+rVV10's mean errors by pass marks that we fixed beforehand. Its measurements are mostly of small molecules, and its desorptions mostly of weakly bound ones, near 200 K. The 55 free-energy barriers to desorption from metals were 22% off, mostly too high, which passes, but is no better than guessing one value for all (rev-vdW-DF2 was 30% off, mostly too low, and misses). Without Au and Ag r²SCAN+rVV10's error is 32%, which would miss. The 31 on bare oxides and graphite were 18% off, which passes (rev-vdW-DF2 was 29% off, and misses). The 20 prefactors of desorption were 1.5 decades off, mostly too high, which only just passes, but is no better than guessing one value for all. The 16 free-energy barriers to a first reaction on metals were 26% off, mostly too low, which misses (rev-vdW-DF2 was 26% off, mostly too low, and misses). The 14 free-energy barriers to a layer's decomposition on metals were 51% off, mostly too high, which misses, and is no better than guessing one value for all (rev-vdW-DF2 was 50% off, and misses). The worst was four times too high, in a perfect layer that left its fragments no free site, and 3 more layers gave no value. The 10 chances that a precursor reacts at a collision were 4.2 decades off, too high in 8, which misses, and is no better than guessing one value for all (rev-vdW-DF2 was 4.0 decades off, too high in 8, and misses). About half of those references are our estimates from the dose that saturates a face, whereas the calculation is for its best site. The 12 chances that H₂ or CH₄ reacts at a collision with a metal were 1.6 decades off, too high in 12, which passes (rev-vdW-DF2 was 1.0 decades off, too high in 10, and passes). The 43 full layers' densities were 27% off, which misses. On metals the outcome was right for 42 of 43 molecules that react on heating, and 18 of 27 that leave whole, which misses. Another 5 of its slowest cases hadn't ended. No rate was checked for a precursor of Mo, Ru or Hf, on a native oxide, or for any precursor on a layer. The Si₃N₄ slab isn't in its lowest form. The values here count from the slab as it was prepared, unless they say otherwise.", "definitions": "Energies are electronic ones, in eV, with no zero-point term. A binding energy, a top and a reaction energy count from the surface and the molecule apart, and are negative where they lie lower. A reaction's top is its highest saddle, or what stands in for one, and its products may lie higher still. Its barrier is that top above the whole molecule's bound state, as it's given. No barrier was searched between that state and the gas or a path's start, so the desorption barrier is taken as the binding's size. A reaction's values are those of the site where its path was followed, and its product may lie lower at another. A table of the fastest reaction's rates takes each method's own fastest at each temperature. But on a layer each reaction's way in from the gas was followed too, and gives the top where it's the harder step. A layer's loss counts from the intact layer, with any co-reactant apart. It's that of one of the better-held molecules, so a weaker one may go sooner, and the last ones later. A method that has no value for it is given r²SCAN+rVV10's in the fates. Those and the uptakes are a freshly dosed layer's, before any co-reactant. A star marks what is bound to the surface, and ·H a molecule or ligand that has taken up a hydrogen.", "rates": {"about": "Rates are by transition-state theory, from each named method's energies on r²SCAN+rVV10's structures, with a value for each temperature. The spread is the range of the methods' logarithms. rev-vdW-DF2 and optB88-vdW are close kin, so their agreement shows little. Gases are ideal, with their translation, rigid rotation, symmetry number and spin. Calculated vibrations are r²SCAN+rVV10's harmonic ones, of the whole molecule and of the surface's light atoms that it engages. A small imaginary one counts as real, and any under 50 cm⁻¹ is raised to that. Estimated vibrations come from a rule of ours, which turns a gas's rigid motions into soft vibrations and is fitted to calculated ones, so their prefactors are only typical ones. On 919 calculated states, most of them outside that fit, it misses the free energy's thermal part by 12% on average (about 13-fold in a rate at 280 °C), and by far more with bulky ligands, so it's shifted to match a like calculated state where there is one. For a bulky precursor that is bonded or reacting on an insulator's layer, that shift instead comes from fits of ours to how tightly its structure is held, made on about 4,000 calculated states. With each face left out in turn, they miss those states' thermal part by 5% on average (about threefold in a rate at 250 °C). They're less sure in the most crowded states, and at a top that is no saddle. On a conductor's layer the same fits are used, and are less sure, since they were made on insulators. They're corrected there by half of their mean miss on the clean face, for that precursor or else for others. Every site is taken to cover 0.2 nm², to match the calculated one, to ignore its neighbours and to trap each molecule that strikes it while it's empty. Desorption follows from that by detailed balance. “At once” marks a constant over kT/h, about 10¹³ s⁻¹, where this theory fails and no spread is given. A reaction's rate is how fast an unreacted site is converted for good, if that were its only reaction. A product can fall back until its by-product leaves, or until a further step uses it up, which is assumed to take a second. Only the time that a site spends unreacted is counted, so a rate can exceed that step's. A layer's group that leaves as a molecule counts as lost only once it's in the gas. An H atom that splits off an arriving molecule on a metal is assumed not to return. The rate includes the wait for a molecule, so it can't exceed the collisions, and methods that all reach that limit may still differ on the barrier. Tunnelling, other conformers and a weakly bound molecule's free gliding are left out, so the spread isn't the whole error. These are single steps on an ideal face, and not rates of growth.", "celsius": [150, 250, 350], "pressures_Pa": {"inhibitor": 100, "co-reactant": 100}}, "surfaces": {"Ru(0001)": {"is": "bare Ru(0001)", "work_function_eV": {"r²SCAN+rVV10": 5.15}}, "Si₃N₄": {"is": "amorphous Si₃N₄ with 4.3 NH₂ and 4.3 NH per nm²", "note": "This is one patch of 1.2 nm² of one glass, whose sites differ from each other and from other patches'. Its top has tetrahedra that share an edge, which may be unusually reactive.", "slab's_band_edges_from_the_vacuum_eV": {"r²SCAN+rVV10": {"highest_filled": -4.53, "lowest_empty": -0.76}, "HSE06-D3(BJ)": {"highest_filled": -5.15, "lowest_empty": -0.75}}}}, "precursor_on_the_clean_surfaces": {"Ru(0001)": {"cell": "1.01 nm², 64 atoms before the gas, 3×3 k-points and 510 eV", "doubts": ["Some of these results are doubtful; see the notes after them."], "whole_molecule": {"held_by": "3 bonds between its Ru and the face's Ru and 5 bonds between its C and the face's Ru", "shortest_distances_Å": {"its Ru to the face's Ru": 2.56, "its C to the face's Ru": 2.14}, "its_most_stretched_bond": "Ru–C, by 114%", "bader_charge_of_the_bound_molecule_e": -0.38, "binding_energy_eV": {"r²SCAN+rVV10": -3.15, "rev-vdW-DF2": -2.7, "optB88-vdW": -2.62, "spread": "0.53 eV (17%)"}, "vibrations": "calculated", "desorption": {"log10_prefactor_per_second_at_250_C": 18.1, "log10_rate_constant_per_second": {"r²SCAN+rVV10": [-20.3, -13.0, -8.0], "rev-vdW-DF2": [-15.0, -8.6, -4.3], "optB88-vdW": [-14.0, -7.9]}}}, "fastest_reaction_by_r²SCAN+rVV10_at_250_C": {"equation": "Ru(EtCp)₂ → C₁₄H₁₇Ru* + H*, by C–H scission", "doubts": ["Its top is the highest structure on the lowest way through all that DFT's search calculated, and may be no true saddle.", "Some of these results are doubtful; see the notes after them."], "sort": "scission of one of its C–H bonds", "lengths_at_its_top_Å": {"C–H, parting": 1.44}, "bader_charge_of_the_gas's_atoms_at_its_end_e": -0.59, "reaction_energy_eV": {"r²SCAN+rVV10": -3.94, "rev-vdW-DF2": -3.44, "optB88-vdW": -3.31, "spread": "0.63 eV (16%)"}, "vibrations": "calculated", "log10_prefactor_per_second_at_250_C": 13.0, "notes_on_the_results": {"doubts": ["An approximate top stands in for its transition state, so its rate is rough.", "On its path the molecule comes near its periodic image, so the values include that contact."]}}, "other_reactions": [{"equation": "Ru(EtCp)₂ → Ru(EtCp)* + EtCp*", "no_result": "DFT followed it, but its top, its product or its rate was unsound, so its values are left out. As calculated it wasn't clearly faster than those that are given, though it might be."}], "notes_on_the_results": {"doubts": ["The bound molecule comes within 2.3 Å of its periodic image, so its energy includes that contact.", "The bound molecule has a bond far longer than in the gas (Ru–C, by 114%), so it's only loosely called whole. Its binding, and the barriers that count from it, are those of a molecule that has already opened or partly come apart."]}}, "Si₃N₄": {"cell": "1.16 nm², 105 atoms before the gas, 1×1 k-points and 510 eV", "doubts": ["Some of these results are doubtful; see the notes after them."], "whole_molecule": {"held_by": "no bond or hydrogen bond, going by distances", "shortest_distances_Å": {"its H to the face's Si": 2.65}, "bader_charge_of_the_bound_molecule_e": -0.01, "binding_energy_eV": {"r²SCAN+rVV10": -0.91, "rev-vdW-DF2": -0.8, "optB88-vdW": -1.08, "HSE06-D3(BJ)": -1.05, "ωB97M-V": -1.04, "spread": "0.28 eV (31%)"}, "vibrations": "calculated", "desorption": {"log10_prefactor_per_second_at_250_C": 17.6, "log10_rate_constant_per_second": {"r²SCAN+rVV10": [8.0, 9.8, 11.0], "rev-vdW-DF2": [9.3, 10.9, 12.0], "optB88-vdW": [6.0, 8.2, 9.7], "HSE06-D3(BJ)": [6.3, 8.5, 9.9], "ωB97M-V": [6.5, 8.6]}}}, "fastest_reaction_by_r²SCAN+rVV10_at_250_C": {"equation": "N–H* + Ru(EtCp)₂ → N–Ru(EtCp)* + EtCpH", "doubts": ["Some of these results are doubtful; see the notes after them."], "sort": "exchange of its EtCp with the face's N–H", "lengths_at_its_top_Å": {"N–H, parting": 1.43, "H–C, forming": 1.29, "Ru–N, forming": 2.11}, "reaction_energy_with_the_by_product_in_the_gas_eV": {"r²SCAN+rVV10": 1.74, "rev-vdW-DF2": 1.67, "optB88-vdW": 1.47, "HSE06-D3(BJ)": 1.69, "ωB97M-V": 1.82, "spread": "0.35 eV (20%)"}, "desorption_barrier_of_the_by_product_eV": {"r²SCAN+rVV10": 0.66, "rev-vdW-DF2": 0.56, "optB88-vdW": 0.74, "HSE06-D3(BJ)": 0.54, "ωB97M-V": 0.48, "spread": "0.26 eV (39%)"}, "vibrations": "calculated", "log10_prefactor_per_second_at_250_C": 12.3, "notes_on_the_results": {"doubts": ["A stretch of its way has no located saddle, and a higher one may lie there.", "A path with a saddle 0.18 eV lower was passed over, for its poorer product or its other stages."]}}, "notes_on_the_results": {"doubts": ["The bound molecule comes within 2.7 Å of its periodic image, so its energy includes that contact."]}}}, "inhibitor_on_the_clean_surfaces": {"Ru(0001)": {"cell": "1.57 nm², 100 atoms before the gas, 3×3 k-points and 540 eV", "whole_molecule": {"held_by": "3 bonds between its C and the face's Ru and 2 bonds between its O and the face's Ru", "shortest_distances_Å": {"its C to the face's Ru": 2.15, "its O to the face's Ru": 2.03}, "its_most_stretched_bond": "C–O, by 11%", "bader_charge_of_the_bound_molecule_e": -0.77, "binding_energy_eV": {"r²SCAN+rVV10": -2.46, "rev-vdW-DF2": -1.9, "optB88-vdW": -1.85, "spread": "0.61 eV (25%)"}, "vibrations": "calculated", "desorption": {"log10_prefactor_per_second_at_250_C": 20.3, "log10_rate_constant_per_second": {"r²SCAN+rVV10": [-4.2, -0.3], "rev-vdW-DF2": [-3.3, 1.2, 4.3], "optB88-vdW": [-2.8, 1.7, 4.7]}}}, "fastest_reaction_by_r²SCAN+rVV10_at_250_C": {"equation": "Hthd → C₁₁H₁₉O₂* + H*, by C–H scission", "doubts": ["Some of these results are doubtful; see the notes after them."], "sort": "scission of one of its C–H bonds", "lengths_at_its_top_Å": {"C–H, parting": 1.57}, "bader_charge_of_the_gas's_atoms_at_its_end_e": -1.23, "reaction_energy_eV": {"r²SCAN+rVV10": -2.59, "rev-vdW-DF2": -2.04, "optB88-vdW": -1.93, "spread": "0.66 eV (25%)"}, "vibrations": "calculated", "log10_prefactor_per_second_at_250_C": 13.1, "notes_on_the_results": {"doubts": ["By r²SCAN+rVV10 at 250 °C its H could return within a second, so its rate holds only if that H is carried off.", "Its reaction energy is that of a lower form of the product, to which no way was calculated."]}}, "other_reactions": [{"equation": "Hthd → thd* + H*, by O–H scission", "doubts": ["Some of these results are doubtful; see the notes after them."], "r²SCAN+rVV10": {"reaction_energy_eV": -3.04}, "notes_on_the_results": {"doubts": ["Its reaction energy is that of a lower form of the product, to which no way was calculated."]}}]}, "Si₃N₄": {"cell": "2.33 nm², 210 atoms before the gas, 1×1 k-points and 540 eV", "whole_molecule": {"held_by": "1 hydrogen bond between its O and the face's H", "shortest_distances_Å": {"its O to the face's H": 2.29}, "bader_charge_of_the_bound_molecule_e": 0.0, "binding_energy_eV": {"r²SCAN+rVV10": -0.86, "rev-vdW-DF2": -0.73, "optB88-vdW": -1.03, "HSE06-D3(BJ)": -0.88, "ωB97M-V": -0.98, "spread": "0.30 eV (35%)"}, "vibrations": "calculated", "desorption": {"log10_prefactor_per_second_at_250_C": 18.0, "log10_rate_constant_per_second": {"r²SCAN+rVV10": [9.2, 10.9, 12.0], "rev-vdW-DF2": [10.8, 12.2, 13.1], "optB88-vdW": [7.2, 9.2, 10.6], "HSE06-D3(BJ)": [8.9, 10.7, 11.8], "ωB97M-V": [7.7, 9.7, 11.0], "spread": [3.6, 3.0, 2.5]}}}, "fastest_reaction_by_r²SCAN+rVV10_at_250_C": {"equation": "NH₂* + Hthd → thd* + NH₃", "doubts": ["Some of these results are doubtful; see the notes after them."], "sort": "condensation of its O–H with the face's N–H group", "lengths_at_its_top_Å": {"O–H, parting": 3.07, "H–N, forming": 1.05, "Si–O, forming": 2.1}, "reaction_energy_with_the_by_product_in_the_gas_eV": {"r²SCAN+rVV10": -0.44, "rev-vdW-DF2": -0.34, "optB88-vdW": -0.61, "HSE06-D3(BJ)": -0.54, "ωB97M-V": -0.63, "spread": "0.29 eV (66%)"}, "vibrations": "calculated", "log10_prefactor_per_second_at_250_C": 11.7, "notes_on_the_results": {"doubts": ["Its saddle is that of one stage of the reaction, and wasn't joined to the reactants and the product, so a higher one may lie on the way."]}}, "other_reactions": [{"equation": "Hthd → thd* + H*, by O–H scission, opening one of the face's Si–N bonds", "r²SCAN+rVV10": {"reaction_energy_eV": -0.59}, "notes_on_the_results": {"doubts": ["At 250 °C its product mostly falls back."]}}]}}, "inhibitor_layers": {"Ru(0001)": {"form": "a layer of C₁₁H₁₉O₂ from Hthd, held by C–Ru and O–Ru bonds (Hthd → C₁₁H₁₉O₂* + ½ H₂)", "molecules_in_the_cell": 3, "molecules_per_nm2": 1.9, "height_Å": 5.8, "bonds_to_the_face": {"O–Ru": {"for_each_molecule": 2.0, "mean_Å": 2.11}, "C–Ru": {"for_each_molecule": 2.0, "mean_Å": 2.19}}, "share_of_the_face_hidden_from_above": 0.95, "widest_opening_from_above_Å": 2.0, "widest_opening_with_one_missing_Å": 4.9, "energy_of_adding_the_first_eV": {"r²SCAN+rVV10": -2.43, "rev-vdW-DF2": -1.93, "optB88-vdW": -1.91, "spread": "0.52 eV (21%)"}, "loss_by_H₂": {"equation": "C₁₁H₁₉O₂* + H₂ → Hthd + H*", "doubts": ["Some of these results are doubtful; see the notes after them."], "note": "In r²SCAN+rVV10 its top is crossed far faster than this, and the rate is set by the escape of what leaves.", "reaction_energy_with_the_by_product_adsorbed_eV": {"r²SCAN+rVV10": -0.93, "rev-vdW-DF2": -0.74, "optB88-vdW": -0.55, "spread": "0.38 eV (41%)"}, "reaction_energy_with_the_by_product_in_the_gas_eV": {"r²SCAN+rVV10": 0.88, "rev-vdW-DF2": 0.47, "optB88-vdW": 0.84, "spread": "0.41 eV (47%)"}, "the_same_with_the_product_settled_to_a_lower_form_which_the_rates_do_not_use_eV": {"r²SCAN+rVV10": 0.68, "rev-vdW-DF2": 0.28, "optB88-vdW": 0.65, "spread": "0.40 eV (59%)"}, "vibrations": "calculated", "notes_on_the_results": {"doubts": ["The layer is crowded, in that its weakest molecule gains 1.6 eV less than a lone one in r²SCAN+rVV10. Any one molecule's loss can relieve that, so a fast loss may only thin the layer."]}}}, "Si₃N₄": {"form": "a layer of C₁₁H₁₉O₂ from Hthd, held by O–Si bonds, in place of some of the face's NH₂ (Hthd + NH₂* → C₁₁H₁₉O₂* + NH₃)", "molecules_in_the_cell": 2, "molecules_per_nm2": 1.7, "height_Å": 5.0, "bonds_to_the_face": {"O–Si": {"for_each_molecule": 1.0, "mean_Å": 1.68}}, "hydrogen_bonds": {"the face's N–H to its O": {"for_each_molecule": 2.0, "mean_Å": 2.08}}, "share_of_the_face_hidden_from_above": 0.9, "widest_opening_from_above_Å": 1.4, "widest_opening_with_one_missing_Å": 5.1, "face's_protons_left_in_the_cell": {"N–H": 11}, "energy_of_adding_the_first_eV": {"r²SCAN+rVV10": -0.5, "rev-vdW-DF2": -0.41, "optB88-vdW": -0.69, "HSE06-D3(BJ)": -0.6, "ωB97M-V": -0.7, "spread": "0.29 eV (58%)"}, "loss_by_heat": {"equation": "C₁₁H₁₉O₂* + H* → Hthd", "doubts": ["Some of these results are doubtful; see the notes after them."], "reaction_energy_with_the_by_product_in_the_gas_eV": {"r²SCAN+rVV10": 3.96, "rev-vdW-DF2": 3.6, "optB88-vdW": 4.15, "HSE06-D3(BJ)": 4.0, "ωB97M-V": 4.27, "spread": "0.67 eV (17%)"}, "vibrations": "calculated", "log10_rate_per_molecule_per_second": {"r²SCAN+rVV10": [-26.9, -12.3], "rev-vdW-DF2": [-22.7, -14.8, -9.4], "optB88-vdW": [-29.2, -20.0, -13.8], "HSE06-D3(BJ)": [-27.4, -18.5, -12.6], "ωB97M-V": [-30.6, -21.2, -14.8]}, "notes_on_the_results": {"doubts": ["Its energy rises all the way to its products, with no transition state.", "On its path the molecule comes near its periodic image, so the values include that contact."]}}, "loss_by_H₂": {"equation": "C₁₁H₁₉O₂* + H₂ → Hthd + H*", "doubts": ["Some of these results are doubtful; see the notes after them."], "reaction_energy_with_the_by_product_in_the_gas_eV": {"r²SCAN+rVV10": 1.1, "rev-vdW-DF2": 0.99, "optB88-vdW": 1.49, "HSE06-D3(BJ)": 1.09, "ωB97M-V": 1.37, "spread": "0.50 eV (45%)"}, "vibrations": "calculated", "notes_on_the_results": {"doubts": ["On its path the molecule comes near its periodic image, so the values include that contact.", "This is of H₂'s binding. No bound state of the whole molecule was found."]}}, "notes_on_the_results": {"doubts": ["By r²SCAN+rVV10 this form wouldn't be taken up in 100 s at 100 Pa and then stay for a second, between 100 and 300 °C, so the layer may not form."]}}}, "precursor_on_a_full_layer": {"Ru(0001)": {"cell": "1.57 nm², with 196 atoms in the slab and its layer, 2×2 k-points and a cutoff of 540 eV", "not_searched": ["The clean face's reaction Ru(EtCp)₂ → Ru(EtCp)* + EtCp* wasn't searched here."], "whole_molecule": {"held_by": "no bond or hydrogen bond, going by distances", "shortest_distances_Å": {"its H to an inhibitor's H": 2.22}, "height_of_its_Ru_above_the_undisturbed_layer's_highest_heavy_atom_Å": 3.1, "bader_charge_of_the_bound_molecule_e": 0.0, "binding_energy_eV": {"r²SCAN+rVV10": -0.65, "rev-vdW-DF2": -0.56, "optB88-vdW": -0.81, "spread": "0.25 eV (38%)"}, "vibrations": "estimated", "desorption": {"log10_rate_constant_per_second": {"r²SCAN+rVV10": [11.8, "at once", "at once"], "rev-vdW-DF2": ["at once", "at once", "at once"], "optB88-vdW": [9.9, 11.5, 12.6]}}}, "fastest_reaction_by_r²SCAN+rVV10_at_250_C": {"equation": "Ru(EtCp)₂ → C₁₄H₁₇Ru* + H*, by C–H scission", "doubts": ["Some of these results are doubtful; see the notes after them."], "sort": "scission of one of its C–H bonds", "lengths_at_its_top_Å": {"C–H, parting": 1.73}, "reaction_energy_eV": {"r²SCAN+rVV10": 0.88, "rev-vdW-DF2": 1.26, "optB88-vdW": 0.99, "spread": "0.38 eV (43%)"}, "vibrations": "estimated", "log10_prefactor_per_second_at_250_C": 12.1, "notes_on_the_results": {"doubts": ["By r²SCAN+rVV10 at 250 °C its H could return within a second, so its rate holds only if that H is carried off.", "Its saddle wasn't followed down to the reactants and the products."]}}}, "Si₃N₄": {"note": "These take the layer as given, though r²SCAN+rVV10 doesn't show it to stay at 150 or 250 or 350 °C.", "cell": "1.16 nm², with 163 atoms in the slab and its layer, 1×1 k-points and a cutoff of 540 eV", "whole_molecule": {"held_by": "no bond or hydrogen bond, going by distances", "shortest_distances_Å": {"its H to an inhibitor's H": 2.15}, "height_of_its_Ru_above_the_undisturbed_layer's_highest_heavy_atom_Å": 2.1, "bader_charge_of_the_bound_molecule_e": 0.0, "binding_energy_eV": {"r²SCAN+rVV10": -0.78, "rev-vdW-DF2": -0.73, "optB88-vdW": -1.08, "HSE06-D3(BJ)": -0.8, "spread": "0.35 eV (45%)"}, "vibrations": "estimated", "desorption": {"log10_rate_constant_per_second": {"r²SCAN+rVV10": [10.2, 11.8, 12.8], "rev-vdW-DF2": [10.9, 12.3, "at once"], "optB88-vdW": [6.7, 8.9, 10.4], "HSE06-D3(BJ)": [11.6, 12.6]}}}}}, "precursor_on_a_layer_with_one_molecule_missing": {"Ru(0001)": {"cell": "1.57 nm², with 164 atoms in the slab and its layer, 2×2 k-points and a cutoff of 540 eV", "doubts": ["Some of these results are doubtful; see the notes after them."], "not_searched": ["No further reaction was searched, since in the learned potential the precursor reacts freely with the face itself."], "whole_molecule": {"held_by": "bonding of its Ru to the face's Ru, bonding of its H to the face's Ru and bonding of its C to the face's Ru", "shortest_distances_Å": {"its Ru to the face's Ru": 2.5}, "height_of_its_Ru_above_the_undisturbed_layer's_highest_heavy_atom_Å": -2.8, "bader_charge_of_the_bound_molecule_e": -0.18, "binding_energy_eV": {"r²SCAN+rVV10": -1.09, "rev-vdW-DF2": -0.8, "optB88-vdW": -1.1, "spread": "0.30 eV (28%)"}, "vibrations": "estimated", "desorption": {"log10_prefactor_per_second_at_250_C": 18.3, "log10_rate_constant_per_second": {"r²SCAN+rVV10": [5.1, 7.6, 9.3], "rev-vdW-DF2": [8.5, 10.4, 11.6], "optB88-vdW": [4.9, 7.5, 9.2], "spread": [3.6, 2.9, 2.4]}}}, "fastest_reaction_by_r²SCAN+rVV10_at_250_C": {"equation": "Ru(EtCp)₂ → C₁₄H₁₇Ru* + H*, by C–H scission", "doubts": ["Some of these results are doubtful; see the notes after them."], "sort": "scission of one of its C–H bonds", "lengths_at_its_top_Å": {"C–H, parting": 1.46}, "reaction_energy_eV": {"rev-vdW-DF2": -0.9, "optB88-vdW": -1.04}, "vibrations": "estimated", "log10_prefactor_per_second_at_250_C": 12.8, "notes_on_the_results": {"doubts": ["By r²SCAN+rVV10 at 250 °C its H could return within a second, so its rate holds only if that H is carried off.", "The search took the layer to a lower form. Relaxed alone in r²SCAN+rVV10, it lies 0.16 eV lower for the reaction's top and 0.16 eV lower for the products on the surface, and those energies count from it. No barrier to the layer's change was calculated."]}}, "notes_on_the_results": {"doubts": ["The search took the layer to a lower form. Relaxed alone in r²SCAN+rVV10, it lies 0.16 eV lower for the bound precursor, and that energy counts from it. No barrier to the layer's change was calculated."]}}, "Si₃N₄": {"note": "These take the layer as given, though r²SCAN+rVV10 doesn't show it to stay at 150 or 250 or 350 °C.", "cell": "1.16 nm², with 134 atoms in the slab and its layer, 1×1 k-points and a cutoff of 540 eV", "doubts": ["Some of these results are doubtful; see the notes after them."], "whole_molecule": {"held_by": "no bond or hydrogen bond, going by distances", "shortest_distances_Å": {"its H to the face's H": 2.12}, "height_of_its_Ru_above_the_undisturbed_layer's_highest_heavy_atom_Å": -0.6, "bader_charge_of_the_bound_molecule_e": 0.0, "binding_energy_eV": {"r²SCAN+rVV10": -1.05, "rev-vdW-DF2": -0.91, "optB88-vdW": -1.35, "HSE06-D3(BJ)": -1.06, "ωB97M-V": -1.21, "spread": "0.44 eV (42%)"}, "vibrations": "estimated", "desorption": {"log10_rate_constant_per_second": {"r²SCAN+rVV10": [7.1, 9.3, 10.7], "rev-vdW-DF2": [8.7, 10.6, 11.8], "optB88-vdW": [3.5, 6.3, 8.2], "HSE06-D3(BJ)": [6.9, 9.1, 10.5], "ωB97M-V": [5.1, 7.7, 9.3], "spread": [5.2, 4.3, 3.6]}}}, "fastest_reaction_by_r²SCAN+rVV10_at_250_C": {"equation": "N–H* + Ru(EtCp)₂ → N–Ru(EtCp)* + EtCpH", "sort": "exchange of its EtCp with the face's N–H", "lengths_at_its_top_Å": {"N–H, parting": 1.48, "H–C, forming": 1.27, "Ru–N, forming": 2.11}, "reaction_energy_with_the_by_product_in_the_gas_eV": {"r²SCAN+rVV10": 2.59, "rev-vdW-DF2": 2.52, "optB88-vdW": 2.21, "HSE06-D3(BJ)": 2.57, "ωB97M-V": 2.65, "spread": "0.44 eV (17%)"}, "desorption_barrier_of_the_by_product_eV": {"r²SCAN+rVV10": 1.73, "rev-vdW-DF2": 1.59, "optB88-vdW": 1.85, "HSE06-D3(BJ)": 1.61, "ωB97M-V": 1.73, "spread": "0.26 eV (15%)"}, "vibrations": "estimated", "log10_prefactor_per_second_at_250_C": 12.7, "notes_on_the_results": {"doubts": ["The search met a form of the layer that lies 0.19 eV below the one that it was given, and its energies count from that."]}}, "notes_on_the_results": {"doubts": ["The bound precursor comes within 2.7 Å of its periodic image, so its energy includes that contact.", "The search met a form of the layer that lies 0.19 eV below the one that it was given, and its energies count from that."]}}}, "comparison": {"about": "These are calculated steps on ideal slabs, and no forecast of whether or where a film grows, even where the methods agree. A rule that we built on such steps called 22 of 50 published cases of selective deposition rightly (44%), where always saying “no selectivity” gets 25. What follows comes from the same states as the rates above. The precursor's uptake is how often an empty site gains it for at least a second. Where the bound molecule stays that long, every collision is assumed to count, less any that a calculated saddle before that state turns back. Otherwise it's the collisions times the chance of its likeliest reaction that leaves its central atom there. It has a range where a product can fall back or carry that atom off, or where the whole molecule, if it ignored its neighbours, would fill most sites but leaves within a second, as the further step that uses that state up takes a second or no time. Where r²SCAN+rVV10 has a by-product leave within that second, its calculated exit is the further step, and gives no range. By our own criterion the inhibitor stays where a lone molecule takes the layer's form within 100 s at 100 Pa, and then can't return to the gas within a second. A form that loses an H to a metal, or an acidic one to a bare metallic nitride's N or a metal's adsorbed O (whose hop to the metal is assumed), stays instead unless it's over 0.2 eV uphill in free energy, with that H adsorbed or gone as H₂ at 0.1 Pa, and always where we lack the H's energy. The layer is then taken to be complete, unless heat removes one of its molecules, or takes one over the top of a scission on a metal (other than a β hydrogen's), within a second, which may only thin it, and the precursor then has no rate. Nor has it where a form that wouldn't last crosses such a top, or loses one of two fragments other than H, sooner than it returns to the gas. Otherwise, where no form stays the surface is taken to be clean, though a few molecules may still break there, and where only another form does, whose layer wasn't calculated, the precursor has no rate. A layer is full by our own cut-off on what a further molecule gains, and a missing molecule's site is as it was before the inhibitor came. Further bonds, cross-links and reactions of a molecule's leftover ligands are left out, and only a few sorts of loss were searched. A form that has given off a by-product is assumed not to return, though on a hydroxylated oxide it might, by taking a neighbouring OH's proton.", "the_inhibitor's_fate": {"Ru(0001)": {"note": "These leave out its decomposition, which has no calculated rate.", "r²SCAN+rVV10": ["stays unless it decomposes", "stays but may not fill its layer", "stays but may not fill its layer"], "rev-vdW-DF2": ["stays but may not fill its layer", "stays but may not fill its layer", "stays but may not fill its layer"], "optB88-vdW": ["stays unless it decomposes", "stays but may not fill its layer", "stays but may not fill its layer"]}, "Si₃N₄": {"r²SCAN+rVV10": ["reacts too slowly to stay", "reacts too slowly to stay", "reacts too slowly to stay"], "rev-vdW-DF2": ["reacts too slowly to stay", "reacts too slowly to stay", "reacts too slowly to stay"], "HSE06-D3(BJ)": ["reacts too slowly to stay", "reacts too slowly to stay", "reacts too slowly to stay"], "ωB97M-V": ["reacts too slowly to stay", "reacts too slowly to stay", "reacts too slowly to stay"]}}, "log10_of_the_precursor's_uptake_on_Ru(0001)_over_that_on_Si₃N₄": {"without the inhibitor": {"r²SCAN+rVV10": [24.2, 20.6, 18.1], "rev-vdW-DF2": [24.3, 20.7], "optB88-vdW": [20.4, 17.5, 15.5]}}, "at_250_C": {"without the inhibitor": "By r²SCAN+rVV10, on Ru(0001) the precursor binds by 3.2 eV and stays, and is assumed to be taken up at every collision, which is an upper limit, as any barrier on its way in is left out. On Ru(0001) its bound state already has a bond far longer than in the gas, and so is partly reacted. On Si₃N₄ the precursor is taken up by reacting (N–H* + Ru(EtCp)₂ → N–Ru(EtCp)* + EtCpH), at under 10^-10 s⁻¹. On Si₃N₄ part of that reaction's way has no calculated top, so the rate may be too high. On Si₃N₄ that reaction may have an easier way than the one that is given, so the rate may be too low. Its calculated uptake is at least tenfold faster on Ru(0001) by all 3 methods."}}, "run_times": {"about": "Measured hours of all the calculations that this pair draws on, most of which other records share. A card is a GPU.", "programs": ["dft", "dft", "PET-MAD-S 1.6.0", "dft-python", "simple-dftd3 1.7"], "r²SCAN+rVV10": {"core_hours": 3287.28, "card_hours": 0.31}, "rev-vdW-DF2": {"core_hours": 243.51}, "optB88-vdW": {"core_hours": 263.77}, "HSE06-D3(BJ)": {"core_hours": 61.5, "card_hours": 0.08}, "ωB97M-V": {"core_hours": 249.88, "card_hours": 0.19}, "searches, and other runs": {"core_hours": 971.7, "card_hours": 0.29}}}